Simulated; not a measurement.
{"film": "Al3Sc", "face": "Al₃Sc(111)", "precursor": "ScI3", "co_reactants": ["AlH3(N(CH3)3)"], "about": "A calculated cycle of thermal atomic layer deposition (ALD), in growth on one face of the film itself, so it says nothing of nucleation on another material. Its values are calculated, and use a measurement only where they say so. The precursor and the process may never have been tried, and volatility wasn't calculated. * marks an adsorbed species, (g) a gas and (s) a solid. Formulas show which atoms are joined, and no multiple bonds.", "caveat": "In rev-vdW-DF2's tests of this slab with Cl, CO and an adatom, a finer k-mesh than the energies' moved an energy of adsorption by up to 0.03 eV (2.3%), a wider cell (where the site was the same) by 0.04 eV (2.8%), and more held layers by 0.11 eV (7.6%), where the percentages are of those energies' mean size.", "series": ["Thermal ALD on Al₃Sc(111) with AlH3(N(CH3)3), in which the metal's precursor changes", "Thermal ALD on Al₃Sc(111) from ScI3, in which the co-reactant changes", "Thermal ALD from ScI3 and AlH3(N(CH3)3), in which the film or its face changes"], "conditions": "ScI3 at 10 Pa for 2 s, then AlH3(N(CH3)3) at 100 Pa for 10 s, each followed by 5 s in vacuum. Single ScI3 units are in equilibrium with larger molecules, which are taken to land as such units with no barrier.", "method": {"slab": "The slab was cut from the crystal at rev-vdW-DF2's lattice (a = 4.094 Å), and is 7.3 Å thick, with its lowest 50% of atoms held and Al and Sc outermost. In rev-vdW-DF2 it had the lowest surface energy of 9 endings of 5 low-index faces that aren't polar, each in its smallest cell, at chemical potentials midway between those of the film's equilibria with its two neighbouring solids.", "dft": "Plane-wave PAW DFT in our DFT code. Each adsorbed fragment and each step was calculated alone on a slab about 11 to 14 Å wide. Learned potentials proposed poses and paths, and rev-vdW-DF2 gave the structures and the adsorbates' harmonic vibrations. r²SCAN+rVV10, optB88-vdW and RPBE are single points on those. optB88-vdW is close kin to rev-vdW-DF2, so their agreement shows little. RPBE has no dispersion, and can leave a molecule unbound on those structures, which acts as a false barrier to its landing, so its kinetics means little for bulky precursors.", "network": "The steps were listed by rule: the loss of each ligand, the scissions of small fragments, chosen transfers of H and of ligands, and the ways to volatile products. A step outside that list may be faster. A metal complex or silane that any of our cycles doses is taken only in the pose in which it lands, even where a step makes it on the face. Some have a form that is lower by 0.2 to about 2 eV, so such a step can be far too slow. A larger ligand breaks down only by the one or two routes that a rough search with the learned potential PET-MAD found easiest, and takes H in one order. That choice matters: for one Ru precursor, adding other cycles' carbon fragments cut the growth 7 to 600 times, and the precursor's own deposition thousands of times. The co-reactant by itself runs on all this cycle's steps, which depend on the precursor's ligands, so its own deposit, and whether growth counts as self-limited, can differ greatly between cycles on one face.", "rates": "Harmonic transition-state theory, on the adsorbates' own modes less a saddle's lowest, with those under 50 cm⁻¹ raised to that, and ideal gases with their full entropy. There's no tunnelling, and equivalent paths count once. Diffusion and a molecule's landing in its adsorbed state are assumed to have no barrier. An atom joins or leaves a solid, with no barrier, as a bare adatom. On a flat face a lone one usually lies well above the solid, so the last ligand may leave more easily at a real step or island. A metal atom can also do so with one of the face's O, as at a kink, and in a further run with one halogen. Either can give etching, which may or may not be real. Where DFT's layers of a compound film's own elements, or of Al or Zn, gather into islands, atoms also pass straight between those and the solids, which can speed etching as well as growth, though a step's values are a lone adatom's. Other atoms first have to leave theirs.", "simulation": "Our own mean-field rate equations, with 15 sites a nm² and nothing fitted to measurements, ran from the clean face for up to 100 cycles. Residues can go on building up for thousands, so even a growth that isn't marked as still changing may later fall, or stop. By-products never return, one with a metal, Si or B but no C or H leaves no faster than its vapour pressure in that functional allows (where it isn't also a reactant, and the calculated solids and 100 Pa of O2 can make it up; RPBE's is often many powers of ten above the others', and can give false etching), and the face keeps its structure. In a cycle, residues stay on top and block the face, and a solid that their chemical potentials favour is only noted. The precursor was also run by itself, on the steps that all its cycles on this face share, and once more with its metal's carbides, nitrides, oxides and phosphides free to grow and one atomic layer of the film within reach. Any carbon of its own can also become graphite, with no barrier, in a third such run, and in no other. In those three its own O, and its N except on a nitride, are crowded as its other fragments are. No other solid has a surface of its own, so the model can miss the growth of an oxide that ends a real window. The cycles ended sooner only where they repeated exactly, or were very slow to integrate. Any others are marked as still changing if their deposit varied by over 5% plus 0.005 atoms a nm² in the last 30, unless they swing. A swing's mean can depend on the time steps. The metal and each calculated compound of the film's two elements can grow, with no barrier to nucleation or to mixing, though a bare metal atom reaches a compound only through its pure solid, and one atomic layer of the earlier film can react in each cycle, or in the whole of a reactant's run by itself. Many windows rest on that depth. Bare foreign adatoms that are under 1e-20 a site name no solid, unless the face also holds islands of them, or bare carbon chains.", "crowding": "A fragment's binding weakens as in DFT's layers of it, or of one with the same two or more atoms other than H, and steeply beyond the densest, which a small cell can make too sharp for a large ligand. Any other, and NH3, is raised by the layer's spreading pressure times its van der Waals footprint, and if it's volatile by at most its binding. Any attraction in DFT's layers is left out, unless single atoms gather into islands. A gas with a calculated vapour pressure counts as volatile above 1e-4 Pa, a sharp switch that can itself start or stop the growth. Only this cycle's own layers lend their curves, so another cycle on this face may crowd the same fragment differently. A molecule that may lie on top of the layer takes almost no room, so one that evaporates slowly can pile up past a layer. A metal complex's saddle is raised as its reactants are, and any other by the mean of its two sides. There are no hydrogen bonds between unlike species, so NH3 and H2O are hindered too much. In 5678 of our rev-vdW-DF2 calculations of a fragment or a saddle in a layer of another, made after this rule was chosen, the mean rise was 0.52 eV, and 0.80 eV by this rule, whose mean error was 0.50 eV (77% of the rises' mean size). 40% of those layers were of O, CO, Cl or F, and 75% on pure metals. A full layer can jam, since a step's products need their whole size in it, which can give a false lack of growth. Growth can be very sensitive to those sizes: making one residue 7% smaller cut one cycle's a hundredfold, and giving fragments that differ only in H their own sizes, in place of one, moved some onsets by over 200 K, in several functionals alike. The model also assumes that H crowds only H, that bare metal atoms crowd only each other, that a co-reactant's own O, N, halogen, Si, B, Al or Zn species crowd only each other (but for O beside a halide or oxide precursor), and that all the rest crowd each other. In DFT's layers those groups do crowd each other. The assumption stands in for a real layer's defects and for reactions on top of it, so the groups' amounts can add up to more than a real face holds. One further run has a single group. Where a layer was calculated in two cells, and its lone fragment binds more strongly in the wider one than in the narrower, that gain is left out, as is any smaller repulsion. Once off its Al, the alane's amine is crowded with the precursor's residues, on its own layer's curve, but is raised by at most its binding."}, "checks_against_measurements": ["This model missed our pass mark against published processes (70% of each outcome right, and temperatures within 50 K, better than guessing their median and 75% in order). So did an earlier version, whose cases guided its changes. It ran at its own doses, on flat faces, and is fitted to no case, but wasn't built blind to any. Growth counted, self-limited or not, at any temperature that the paper tried, unless one foreign solid stayed favoured. The figures are rev-vdW-DF2's. Its new cases are too few for a pass. Of 6 processes that grew the metal, it grew it in 3, but all of those are just old cases with one more dose. In 6 that grew an oxide or a nitride, it grew no metal, but nothing else either. For 7 precursors, its temperatures of decomposition were a mean 219 K from the published ones (42% of the absolute temperature; +162 K with its sign), or 120 K (23%; +40 K) if their carbon can become graphite, against 85 K for guessing their median. Many of the published ones are only upper bounds, and one is disputed. On the old cases, which are no test of the changes, it grew the metal in 19 of the 24 that did (RPBE in 4, and rev-vdW-DF2 in 2 if every adsorbate crowds every other), and wrongly in 3 of the 11 that didn't. It was off by 78 K (16%; +58 K) in 18 lowest reported temperatures of growth, against 47 K for guessing, and by 267 K (50%; +255 K) in 8 of decomposition, or 126 K (24%; +37 K) with graphite, against 86 K. Temperatures outside 50 to 650 °C count as those ends, and without graphite 9 of the 15 precursors didn't decompose below 650 °C. Most of the processes that grew the metal burn the ligands of Ru, Rh or Ir, and none confirms the model's growth from a chloride, or of a silicide or an aluminide.", "Against the tabulated enthalpies of 26 whole reactions of 12 precursors (halides, carbonyls and RuO₄), for each molecule of precursor, the mean absolute error was 1.57 eV (47% of the mean size) in rev-vdW-DF2, 1.59 (47%) in r²SCAN+rVV10, 1.94 (57%) in optB88-vdW and 1.76 (52%) in RPBE. Every one was too far uphill in every method, so the methods' spread doesn't show this error. VASP repeated three of them in all but RPBE, and was a further 0.05 to 0.36 eV uphill (2% to 13% of the error). In rev-vdW-DF2, 93 differences between them of over 0.3 eV (5.1 on average) were 15% off, and 95% had the right sign. So rev-vdW-DF2 missed our pass mark (0.5 eV and 15%). For 3 that burn two precursors' ligands, the mean absolute error was 5.53 eV (8.9% of the mean size) in rev-vdW-DF2, 4.46 (7.1%) in r²SCAN+rVV10, 5.67 (9.1%) in optB88-vdW and 4.88 (7.8%) in RPBE. So rev-vdW-DF2 missed our pass mark (the same).", "Against 15 barriers of small molecules on Ru, Rh, Ir and NiAl, derived from measurements (three are those of functionals that match molecular beams, one of them RPBE), the mean absolute error was 0.41 eV (46% of the mean size) in rev-vdW-DF2, 0.50 (55%) in r²SCAN+rVV10, 0.35 (39%) in optB88-vdW and 0.16 (18%) in RPBE. On average rev-vdW-DF2 put the 7 from the gas 0.56 eV (77%) too low, the 5 splittings on the surface 0.29 eV (31%) too low and the 3 recombinations 0.28 eV (22%) too high. In rev-vdW-DF2, 29 differences between them of over 0.2 eV (0.87 on average) were 58% off, and 86% had the right sign. So rev-vdW-DF2 missed our pass mark (0.2 eV and 25%, with differences under 50% off and 85% right in sign). RPBE met it. Trends between faces are barely tested. No measured case had a halogen, a precursor or a large ligand, or was on Mo or a silicide.", "Against 9 binding energies of H, O and small molecules on Ru, Rh and Ir, derived from measurements, the mean absolute error was 0.33 eV (29% of the mean size) in rev-vdW-DF2, 0.49 (43%) in r²SCAN+rVV10, 0.33 (29%) in optB88-vdW and 0.29 (25%) in RPBE. In rev-vdW-DF2, all of them were too strong. RPBE's error is mostly that of NH₃ and two alkanes, which it binds too weakly or not at all. In rev-vdW-DF2, 7 differences between them of over 0.2 eV (0.61 on average) were 25% off, and 100% had the right sign. So rev-vdW-DF2 missed our pass mark (0.2 eV and 25%, with differences under 50% off and 85% right in sign). Trends between faces are barely tested. No measured case had a halogen, a precursor or a large ligand, or was on Mo or a compound."], "this_network": {"fragments": 63, "steps": {"with a saddle": 93, "with no saddle on their lowest proposed path": 7, "with an estimated top": 2, "dropped, since a fragment of theirs falls apart by itself": 1}, "layers": 15}, "how_steps_are_given": "Each functional's list is the reaction energy and the barrier (electronic, in eV), and log10 of the rate constant per second at 200, 300 and 400 °C. All are for the bare face, and count from reactants that lie apart, so crowding changes them. A rate is the constant times each reactant's coverage, and a landing's is for one site at its dose's pressure. The bonds and the prefactor are rev-vdW-DF2's, and the prefactor goes with the electronic barrier at 300 °C. The lists of fastest steps rank only scissions, chosen transfers and desorption, and not additions or most other reverse steps, which may be faster.", "cycle": {"simulation": "rev-vdW-DF2's at 325 °C", "outcome": "the cycles deposit an excess of the co-reactant's metal, off the film's composition; the co-reactant by itself, from the clean face, goes on depositing its own metal", "its last cycle's balance for each Sc atom, to two figures, without traces but with side reactions, which an endless supply of gas can make huge": "7.5e+07 AlH3(N(CH3)3)(g) + 0.89 [ScI3]2(g) → 0.99 Al3Sc(s) + 7.5e+07 Al(s) + 3 AlH3(g) + 1.2 AlH2I(g) + 0.074 AlHI2(g) + 0.78 ScI3(g) + 1.6 AlI(g) + 7.5e+07 N(CH3)3(g) + 1.1e+08 H2(g)", "doubt": "For its gases to leave at 325 °C, the model's crowding has to weaken their binding: ScI3's by at least 1.3 eV. On a real face they may stay, or react in another way.", "route": "One closed route along that cycle's net flows, for one unit of Al3Sc. Others run beside it, so its net reaction needn't be the balance.", "net": {"reaction": "6 AlH3(N(CH3)3)(g) + 1/2 [ScI3]2(g) → Al3Sc(s) + 3 AlI(g) + 6 N(CH3)3(g) + 9 H2(g)", "electronic energy, and free energy at 200, 300 and 400 °C with each gas at 1 bar, in eV": {"rev-vdW-DF2": [4.64, -2.72, -4.14, -5.57], "r²SCAN+rVV10": [6.08, -1.27, -2.69, -4.13], "optB88-vdW": [5.54, -1.81, -3.23, -4.67], "RPBE": [3.04, -4.32, -5.74, -7.17]}, "agreement": "The functionals agree on the sign at 300 °C, where they differ by up to 3.05 eV, or 77% of its mean size.", "by_other_methods": {"about": "Enthalpy at 298 K, partly from measurement. The gases and the solid's free atoms are in each method, in Gaussians, with rev-vdW-DF2's vibrations. The atoms condense by their elements' measured enthalpies of sublimation (CRC Handbook, 2000), and a compound forms from its elements in rev-vdW-DF2. It has no spin–orbit coupling, whose lowering of a heavy atom would put deposition further downhill. No rate or simulation uses it. Against the tabulated enthalpies of 12 reductions of gaseous halides and oxides by H₂, the mean absolute error was 0.46 eV (20% of the mean size) in ωB97M-V, 0.55 (23%) in ωB97M(2) and 0.35 (15%) in CCSD(T). So ωB97M-V missed our pass mark (0.5 eV and 15%). On the 26 reactions by which the slabs' methods were checked, the mean absolute error was 0.72 eV (21% of the mean size) in ωB97M-V, 0.85 (25%) in ωB97M(2) and 0.32 (9.4%) in CCSD(T). On the 3 that burn ligands, the mean absolute error was 1.68 eV (2.7% of the mean size) in ωB97M-V, 1.68 (2.7%) in ωB97M(2) and 0.32 (2.1%) in CCSD(T) (on the 1 that gave a value). No scored case had Rh or Ir.", "enthalpy_at_25_°C_eV": {"CCSD(T)": 5.54, "ωB97M-V": 5.14, "ωB97M(2)": 5.48}}}, "doses": [{"dose": "ScI3", "sum": "3 Al(s) + 1/2 [ScI3]2(g) + 3 Al* → Al3Sc(s) + 3 AlI(g)", "steps": [{"step": "[ScI3]2(g) → 2 ScI3*", "times": "1/2", "rev-vdW-DF2": [-5.33, 0.0, 3.4, 3.4, 3.1], "r²SCAN+rVV10": [-5.44, 0.0, 3.4, 3.4, 3.3], "optB88-vdW": [-5.37, 0.0, 3.4, 3.4, 3.2], "RPBE": [-3.04, 0.0, 3.3, 1.7, 0.0]}, {"step": "ScI3* → ScI2* + I*", "rev-vdW-DF2": [0.64, 0.69, 5.0, 6.3, 7.2], "r²SCAN+rVV10": [0.64, 0.75, 4.4, 5.8, 6.8], "optB88-vdW": [0.68, 0.71, 4.9, 6.2, 7.1], "RPBE": [0.59, 0.66, 5.3, 6.6, 7.4], "bonds_at_the_saddle": "Sc–I 4.48 Å", "log10_prefactor": 12.4}, {"step": "ScI2* → ScI* + I*", "rev-vdW-DF2": [0.78, 0.81, 3.8, 5.3, 6.4], "r²SCAN+rVV10": [0.83, 0.9, 2.8, 4.5, 5.7], "optB88-vdW": [0.82, 0.83, 3.7, 5.2, 6.3], "RPBE": [0.8, 0.83, 3.6, 5.2, 6.2], "bonds_at_the_saddle": "Sc–I 4.44 Å", "log10_prefactor": 12.5}, {"step": "ScI* → Sc* + I*", "note": "Its lowest proposed path had no saddle. Any further barrier is the height of a pose on that path over the lowest one.", "rev-vdW-DF2": [0.83, 0.87, 3.9, 5.6, 6.8], "r²SCAN+rVV10": [0.94, 1.0, 2.5, 4.5, 5.8], "optB88-vdW": [0.87, 0.9, 3.6, 5.4, 6.6], "RPBE": [0.92, 0.94, 3.1, 4.9, 6.2], "log10_prefactor": 13.2}, {"step": "Al(s) → Al*", "times": "3", "reaction_energy_eV": {"rev-vdW-DF2": 0.05, "r²SCAN+rVV10": 0.04, "optB88-vdW": -0.02, "RPBE": 0.1}}, {"step": "Al* + I* → AlI*", "times": "3", "rev-vdW-DF2": [0.26, 0.28, 9.4, 9.9, 10.3], "r²SCAN+rVV10": [0.19, 0.4, 8.2, 9.0, 9.5], "optB88-vdW": [0.24, 0.26, 9.7, 10.1, 10.5], "RPBE": [-0.08, 0.25, 9.7, 10.2, 10.5], "bonds_at_the_saddle": "Al–I 3.23 Å", "log10_prefactor": 12.4}, {"step": "AlI* → AlI(g)", "times": "3", "rev-vdW-DF2": [2.12, 2.12, -5.6, -1.9, 0.8], "r²SCAN+rVV10": [2.63, 2.63, -11.1, -6.4, -3.1], "optB88-vdW": [2.07, 2.07, -5.1, -1.4, 1.1], "RPBE": [1.86, 1.86, -2.9, 0.4, 2.7], "log10_prefactor": 16.8}, {"step": "Sc* → Sc(s)", "reaction_energy_eV": {"rev-vdW-DF2": -0.43, "r²SCAN+rVV10": -0.4, "optB88-vdW": -0.45, "RPBE": -0.41}}, {"step": "1/3 Sc(s) + Al* → 1/3 Al3Sc(s)", "times": "3", "reaction_energy_eV": {"rev-vdW-DF2": -0.69, "r²SCAN+rVV10": -0.7, "optB88-vdW": -0.63, "RPBE": -0.69}}]}, {"dose": "AlH3(N(CH3)3)", "sum": "6 AlH3(N(CH3)3)(g) → 3 Al(s) + 3 Al* + 6 N(CH3)3(g) + 9 H2(g)", "steps": [{"step": "AlH3(N(CH3)3)(g) → AlH3(N(CH3)3)*", "times": "6", "rev-vdW-DF2": [-1.5, 0.0, 4.9, 4.9, 4.9], "r²SCAN+rVV10": [-1.63, 0.0, 4.9, 4.9, 4.9], "optB88-vdW": [-1.5, 0.0, 4.9, 4.9, 4.9], "RPBE": [-0.69, 0.0, 4.9, 4.9, 4.9]}, {"step": "AlH3(N(CH3)3)* → AlH2(N(CH3)3)* + H*", "times": "6", "note": "Its lowest proposed path had no saddle. Any further barrier is the height of a pose on that path over the lowest one.", "rev-vdW-DF2": [-0.47, 0.0, 13.0, 13.1, 13.1], "r²SCAN+rVV10": [-0.5, 0.0, 13.0, 13.1, 13.1], "optB88-vdW": [-0.45, 0.0, 13.0, 13.1, 13.1], "RPBE": [-0.44, 0.0, 13.0, 13.1, 13.1], "log10_prefactor": 13.1}, {"step": "AlH2(N(CH3)3)* → AlH(N(CH3)3)* + H*", "times": "6", "rev-vdW-DF2": [-0.03, 0.39, 9.3, 10.0, 10.4], "r²SCAN+rVV10": [-0.12, 0.34, 9.9, 10.5, 10.8], "optB88-vdW": [0.01, 0.45, 8.8, 9.5, 10.0], "RPBE": [0.03, 0.42, 9.1, 9.8, 10.3], "bonds_at_the_saddle": "Al–H 1.98 Å", "log10_prefactor": 13.4}, {"step": "AlH(N(CH3)3)* → AlH* + N(CH3)3*", "times": "6", "rev-vdW-DF2": [0.01, 0.58, 7.8, 8.8, 9.5], "r²SCAN+rVV10": [-0.01, 0.62, 7.4, 8.5, 9.2], "optB88-vdW": [-0.02, 0.54, 8.2, 9.2, 9.8], "RPBE": [0.07, 0.4, 9.7, 10.4, 10.8], "bonds_at_the_saddle": "Al–N 3.19 Å", "log10_prefactor": 13.9}, {"step": "N(CH3)3* → N(CH3)3(g)", "times": "6", "rev-vdW-DF2": [1.02, 1.02, 6.6, 8.2, 9.4], "r²SCAN+rVV10": [1.1, 1.1, 5.8, 7.6, 8.8], "optB88-vdW": [1.09, 1.09, 5.9, 7.6, 8.9], "RPBE": [0.22, 0.22, 13.0, 13.1, 13.1], "log10_prefactor": 17.2}, {"step": "AlH* → Al* + H*", "times": "6", "rev-vdW-DF2": [-0.26, 0.33, 9.8, 10.3, 10.7], "r²SCAN+rVV10": [-0.28, 0.41, 8.9, 9.6, 10.1], "optB88-vdW": [-0.23, 0.36, 9.4, 10.0, 10.5], "RPBE": [-0.19, 0.42, 8.9, 9.6, 10.1], "bonds_at_the_saddle": "Al–H 2.21 Å", "log10_prefactor": 13.2}, {"step": "2 H* → H2*", "times": "9", "note": "Its top is the highest of several saddles.", "rev-vdW-DF2": [0.59, 1.05, 2.3, 4.3, 5.6], "r²SCAN+rVV10": [0.71, 1.14, 1.3, 3.5, 4.9], "optB88-vdW": [0.6, 1.1, 1.8, 3.8, 5.2], "RPBE": [0.52, 1.03, 2.5, 4.4, 5.8], "bonds_at_the_saddle": "H–H 1.01 Å", "log10_prefactor": 13.5}, {"step": "H2* → H2(g)", "times": "9", "rev-vdW-DF2": [0.28, 0.28, 11.8, 12.1, 12.3], "r²SCAN+rVV10": [0.3, 0.3, 11.5, 11.9, 12.2], "optB88-vdW": [0.27, 0.27, 11.9, 12.2, 12.4], "RPBE": [0.09, 0.09, 13.0, 13.1, 13.1], "log10_prefactor": 14.6}, {"step": "Al* → Al(s)", "times": "3", "reaction_energy_eV": {"rev-vdW-DF2": -0.05, "r²SCAN+rVV10": -0.04, "optB88-vdW": 0.02, "RPBE": -0.1}}]}]}, "competing_reactions": {"fastest_steps_of_each_reactant_and_ligand": {"ScI3*": [{"step": "ScI3* → ScI2* + I*", "values": "as above"}, {"step": "ScI3* + Al* → ScI2* + AlI*", "rev-vdW-DF2": [0.89, 0.92, 2.5, 4.2, 5.4], "r²SCAN+rVV10": [0.83, 0.88, 3.0, 4.6, 5.7], "optB88-vdW": [0.92, 0.95, 2.2, 4.0, 5.2], "RPBE": [0.51, 0.64, 5.5, 6.7, 7.5], "bonds_at_the_saddle": "Sc–I 4.82 Å, I–Al 2.56 Å", "log10_prefactor": 12.3}, {"step": "ScI3* + AlH2* → AlH2I* + ScI2*", "rev-vdW-DF2": [1.09, 1.34, -1.8, 0.7, 2.4], "r²SCAN+rVV10": [1.07, 1.38, -2.3, 0.3, 2.1], "optB88-vdW": [1.14, 1.34, -1.8, 0.7, 2.4], "RPBE": [0.99, 1.24, -0.8, 1.5, 3.1], "bonds_at_the_saddle": "Sc–I 4.64 Å, I–Al 2.54 Å", "log10_prefactor": 12.4}, {"step": "ScI3* → ScI3(g)", "rev-vdW-DF2": [3.6, 3.6, -19.7, -13.2, -8.7], "r²SCAN+rVV10": [3.71, 3.71, -20.9, -14.2, -9.6], "optB88-vdW": [3.65, 3.65, -20.2, -13.7, -9.1], "RPBE": [2.21, 2.21, -4.9, -1.0, 1.7], "log10_prefactor": 18.4}], "AlH3(N(CH3)3)*": [{"step": "AlH3(N(CH3)3)* → AlH2(N(CH3)3)* + H*", "values": "as above"}, {"step": "AlH3(N(CH3)3)* → AlH3* + N(CH3)3*", "rev-vdW-DF2": [-0.04, 0.65, 7.0, 8.2, 9.0], "r²SCAN+rVV10": [-0.02, 0.76, 5.9, 7.2, 8.2], "optB88-vdW": [-0.02, 0.63, 7.3, 8.4, 9.2], "RPBE": [0.14, 0.52, 8.5, 9.4, 10.0], "bonds_at_the_saddle": "Al–N 3.50 Å", "log10_prefactor": 13.9}, {"step": "AlH3(N(CH3)3)* → AlH3(N(CH3)3)(g)", "rev-vdW-DF2": [1.5, 1.5, 1.8, 4.4, 6.2], "r²SCAN+rVV10": [1.63, 1.63, 0.4, 3.3, 5.3], "optB88-vdW": [1.5, 1.5, 1.8, 4.4, 6.2], "RPBE": [0.69, 0.69, 10.4, 11.5, 12.2], "log10_prefactor": 17.6}], "N(CH3)3*": [{"step": "N(CH3)3* → N(CH3)3(g)", "values": "as above"}, {"step": "N(CH3)3* → CH3N(CH2)CH3* + H*", "rev-vdW-DF2": [-0.01, 1.23, 1.7, 3.7, 5.1], "r²SCAN+rVV10": [-0.04, 1.33, 0.7, 2.8, 4.4], "optB88-vdW": [0.0, 1.29, 1.1, 3.2, 4.7], "RPBE": [0.23, 1.42, -0.2, 2.1, 3.7], "bonds_at_the_saddle": "C–H 1.65 Å", "log10_prefactor": 14.6}]}, "the_precursor_alone": {"about": "One dose and purge of the precursor on the clean face at 400 °C, in rev-vdW-DF2's simulation.", "gases_given_off_less_taken_up_per_nm2": {"ScI3(g)": -0.81, "[ScI3]2(g)": -0.71, "AlI(g)": 0.051}, "left_on_each_nm2": {"ScI3*": 2.2, "Al*": 0.24}, "one_of_its_routes": "ScI3(g) → ScI3*", "steps": [{"step": "ScI3(g) → ScI3*", "rev-vdW-DF2": [-3.6, 0.0, 0.7, 2.2, 3.2], "r²SCAN+rVV10": [-3.71, 0.0, 0.0, 1.7, 2.9], "optB88-vdW": [-3.65, 0.0, 0.3, 2.0, 3.0], "RPBE": [-2.21, 0.0, 3.1, 3.5, 3.5]}]}, "by_thermodynamics": {"about": "Each reactant's most favourable overall reaction by itself or with the film, whatever its rate, among the calculated solids and this network's gases, by rev-vdW-DF2's free energy at 300 °C.", "ScI3": {"reaction": "[ScI3]2(g) → 2 ScI3(s)", "electronic energy, and free energy at 200, 300 and 400 °C with each gas at 1 bar, in eV": {"rev-vdW-DF2": [-2.71, -1.58, -1.35, -1.13], "r²SCAN+rVV10": [-3.03, -1.89, -1.67, -1.45], "optB88-vdW": [-3.09, -1.95, -1.73, -1.51], "RPBE": [-0.22, 0.92, 1.15, 1.37]}, "agreement": "The functionals disagree on the sign at 300 °C, where they differ by up to 2.88 eV, or 195% of its mean size."}, "AlH3(N(CH3)3)": {"reaction": "Al3Sc(s) + AlH3(N(CH3)3)(g) → Al4C3(s) + ScN(s) + 6 H2(g)", "electronic energy, and free energy at 200, 300 and 400 °C with each gas at 1 bar, in eV": {"rev-vdW-DF2": [-2.34, -5.94, -6.46, -7.01], "r²SCAN+rVV10": [-2.58, -6.18, -6.71, -7.25], "optB88-vdW": [-2.86, -6.46, -6.99, -7.53], "RPBE": [-0.95, -4.55, -5.07, -5.62]}, "agreement": "The functionals agree on the sign at 300 °C, where they differ by up to 1.92 eV, or 30% of its mean size."}}, "decomposition_in_the_gas": {"method": "Single points in Gaussian bases in our DFT code, on PBE0-D3(BJ) structures, for the single steps that a search with the learned potential OrbMol-v2 found likeliest. Saddles have transition-state theory's rates, and bonds that break without one a ceiling, from rejoining at every collision. The rates are for 10 Pa of the vapour in 100 Pa of N2, and are forward ones alone, so less is lost where the products rejoin. Surfaces, chains and routes of several steps aren't counted, and can be far faster. Against 5 measured rates of silanes' and aluminium alkyls' eliminations at high pressure, the rates were off by a mean factor of 18.1 in ωB97M-V, 19.8 in PBE0-D3(BJ) and 86.0 in r²SCAN-D4. As free-energy barriers, in ωB97M-V, 8 differences between them of over 0.2 eV (0.68 on average) were 29% off, and 100% had the right sign. So ωB97M-V missed our pass mark (tenfold, with differences under 50% off and 85% right in sign). No transition metal's rate was checked, nor the slowing at low pressure. These rates aren't in the simulation.", "ScI3": {"no_result": "It isn't given here."}, "AlH3(N(CH3)3)": {"fastest_at_400_°C": "AlH3(N(CH3)3) → AlH3 + N(CH3)3", "log10 of a ceiling on the calculated channels' forward rate per second at 200, 300 and 400 °C": {"ωB97M-V": [2.3, 4.2, 5.3], "PBE0-D3(BJ)": [2.3, 4.2, 5.3], "r²SCAN-D4": [2.0, 4.1, 5.2], "ωB97M(2)": [2.2, 4.2, 5.3], "CCSD(T)": [2.1, 4.1, 5.3]}}}}, "simulated_growth": {"about": "Simulated every 25 °C. Growth is the metal's atoms a nm² in the last cycle, and counts from 0.15. It's unlimited, as in chemical vapour deposition, if it's over 30 or if a dose of the precursor by itself still deposits over a quarter as much after 200 to 1,900 s of it, on the shared steps, which lack any traps or routes that this cycle's add. That deposit may then still be changing, by tenfold or more. What one reactant deposits otherwise is named at about that share, and etching is a net loss of the metal. Such rates assume an endless supply of gas. Self-limited growth needn't be saturated, since the cycle may clear the residues that stop a reactant by itself. A window is where growth is self-limited, the metal's share of the deposit is within 9 at.% of the film's, the precursor doesn't go on depositing with its residues, and no foreign solid is named. One is named only if it's favoured at the end of every dose (in unlimited growth, of the precursor's), among the elements and the incomplete set of compounds, nearly all binary, that were calculated. The face also has to hold over one atom a nm² of each of its foreign elements, even if only in whole ligands, so a solid may be favoured within a window too. Of several, the one that gains most for each of its atoms is named, though another may be more stable. All four functionals put every checked deposition from a halide, a carbonyl or RuO4 too far uphill, by about half of its enthalpy's mean size, so a lack of growth, or etching, may be false even where they agree.", "doubt": "No calculated solid limits how fast AlH3 and AlH2I can leave, so that volatility is assumed. In rev-vdW-DF2 ScI3's dose is over 10,000 times its vapour pressure at 50 to 325 °C, so it would probably just condense there. The model doesn't let it, so any growth there may be false. Near or below the simulated amounts of N*, DFT's layers rebuild the face or react, so their saturation is unsure, and a real face may go on reacting.", "rev-vdW-DF2": {"outcomes": {"50 to 250 °C": "the cycles deposit an excess of the co-reactant's metal; the co-reactant by itself, from the clean face, goes on depositing its own metal", "275 to 300 °C": "the cycles deposit an excess of the co-reactant's metal", "325 to 350 °C": "the cycles deposit an excess of the co-reactant's metal, off the film's composition; the co-reactant by itself, from the clean face, goes on depositing its own metal", "375 to 400 °C": "the cycles deposit an excess of the co-reactant's metal, off the film's composition, with solid AlN favoured; the co-reactant by itself, from the clean face, goes on depositing its own metal", "425 to 525 °C": "the cycles deposit an excess of the co-reactant's metal, off the film's composition, with solid AlN favoured; a dose converts or removes nearly all of the main solid within reach, so the amounts may depend on that assumed depth; the co-reactant by itself, from the clean face, goes on depositing its own metal", "550 to 650 °C": "the cycles deposit an excess of the co-reactant's metal, off the film's composition, with solid ScN favoured; a dose converts or removes nearly all of the main solid within reach, so the amounts may depend on that assumed depth; the co-reactant by itself, from the clean face, goes on depositing its own metal"}, "°C": [100, 150, 200, 250, 300, 350, 400], "Sc in a cycle": [0, 0, 0.011, 0.025, 0.065, 0.33, 2.5], "Al in a cycle": [190000, 1500000, 7200000, 12000000, 12000000, 11000000, 1100], "Sc from the precursor alone": [0, 0, 0, 0, 0, 0, 0], "atoms from AlH3(N(CH3)3) alone, in one dose after a long exposure of the clean face": [230000, 2000000, 9000000, 8400000, 0, 99, 6300], "still_changing_in_the_last_cycle": "375 to 425 °C"}, "r²SCAN+rVV10": {"outcomes": {"50 to 375 °C": "the cycles deposit an excess of the co-reactant's metal; the co-reactant by itself, from the clean face, goes on depositing its own metal", "400 °C": "the cycles deposit an excess of the co-reactant's metal, off the film's composition; the co-reactant by itself, from the clean face, goes on depositing its own metal", "425 to 525 °C": "the cycles deposit an excess of the co-reactant's metal, off the film's composition, with solid AlN favoured; the co-reactant by itself, from the clean face, goes on depositing its own metal", "550 to 625 °C": "the cycles deposit an excess of the co-reactant's metal, off the film's composition, with solid AlN favoured; a dose converts or removes nearly all of the main solid within reach, so the amounts may depend on that assumed depth; the co-reactant by itself, from the clean face, goes on depositing its own metal", "650 °C": "the cycles deposit an excess of the co-reactant's metal, off the film's composition, with solid ScN favoured; a dose converts or removes nearly all of the main solid within reach, so the amounts may depend on that assumed depth; the co-reactant by itself, from the clean face, goes on depositing its own metal"}, "°C": [100, 150, 200, 250, 300, 350, 400], "Sc in a cycle": [0, 0, 0, 0.017, 0.016, 0.029, 0.16], "Al in a cycle": [63000, 620000, 3600000, 11000000, 12000000, 11000000, 11000000], "Sc from the precursor alone": [0, 0, 0, 0, 0, 0, 0], "atoms from AlH3(N(CH3)3) alone, in one dose after a long exposure of the clean face": [64000, 690000, 4200000, 12000000, 29, 13, 27], "still_changing_in_the_last_cycle": "450 to 475 °C"}, "optB88-vdW": {"outcomes": {"50 to 225 °C": "the cycles deposit an excess of the co-reactant's metal; the co-reactant by itself, from the clean face, goes on depositing its own metal", "250 to 300 °C": "the cycles deposit an excess of the co-reactant's metal", "325 to 350 °C": "the cycles deposit an excess of the co-reactant's metal, off the film's composition, with solid AlN favoured", "375 °C": "the cycles deposit an excess of the co-reactant's metal, off the film's composition, with solid AlN favoured; the co-reactant by itself, from the clean face, goes on depositing its own metal", "400 °C": "growth, off the film's composition, with solid AlN favoured; a dose converts or removes nearly all of the main solid within reach, so the amounts may depend on that assumed depth; the co-reactant by itself, from the clean face, goes on depositing its own metal", "425 to 575 °C": "the cycles deposit an excess of the co-reactant's metal, off the film's composition, with solid AlN favoured; a dose converts or removes nearly all of the main solid within reach, so the amounts may depend on that assumed depth; the co-reactant by itself, from the clean face, goes on depositing its own metal", "600 to 650 °C": "the cycles deposit an excess of the co-reactant's metal, off the film's composition, with solid ScN favoured; a dose converts or removes nearly all of the main solid within reach, so the amounts may depend on that assumed depth; the co-reactant by itself, from the clean face, goes on depositing its own metal"}, "°C": [100, 150, 200, 250, 300, 350, 400], "Sc in a cycle": [0, 0, 0.024, 0.093, 0.14, 0.39, 3.4], "Al in a cycle": [22000, 220000, 1400000, 6700000, 12000000, 500, 26], "Sc from the precursor alone": [0, 0, 0, 0, 0, 0, 0], "atoms from AlH3(N(CH3)3) alone, in one dose after a long exposure of the clean face": [29000, 300000, 1800000, 0, 0, 0, 11], "still_changing_in_the_last_cycle": "350 to 400 and 475 to 500 °C"}, "RPBE": {"outcomes": {"50 to 200 °C": "the cycles deposit an excess of the co-reactant's metal; the co-reactant by itself, from the clean face, goes on depositing its own metal", "225 to 325 °C": "the cycles deposit an excess of the co-reactant's metal, off the film's composition; the co-reactant by itself, from the clean face, goes on depositing its own metal", "350 to 650 °C": "the cycles deposit an excess of the co-reactant's metal, off the film's composition; a dose converts or removes nearly all of the main solid within reach, so the amounts may depend on that assumed depth; the co-reactant by itself, from the clean face, goes on depositing its own metal"}, "°C": [100, 150, 200, 250, 300, 350, 400], "Sc in a cycle": [0, 0.0065, 0.11, 0.49, 0.39, 2.9, 5.1], "Al in a cycle": [20000, 190000, 1200000, 4000000, 7800000, 9500000, 9100000], "Sc from the precursor alone": [0, 0, 0, 0, 0, 0, 0], "atoms from AlH3(N(CH3)3) alone, in one dose after a long exposure of the clean face": [19000, 180000, 1100000, 3800000, 7800000, 9500000, 9100000]}, "rev-vdW-DF2, if every adsorbate crowds every other": {"50 to 75 °C": "no growth of Al3Sc; the co-reactant by itself, from the clean face, goes on depositing its own metal", "100 to 300 °C": "the cycles deposit an excess of the co-reactant's metal; the co-reactant by itself, from the clean face, goes on depositing its own metal", "325 to 400 °C": "the cycles deposit an excess of the co-reactant's metal, off the film's composition; the co-reactant by itself, from the clean face, goes on depositing its own metal", "425 °C": "the cycles deposit an excess of the co-reactant's metal, off the film's composition; a dose converts or removes nearly all of the main solid within reach, so the amounts may depend on that assumed depth; the co-reactant by itself, from the clean face, goes on depositing its own metal", "450 to 600 °C": "the cycles deposit an excess of the co-reactant's metal, off the film's composition, with solid AlN favoured; a dose converts or removes nearly all of the main solid within reach, so the amounts may depend on that assumed depth; the co-reactant by itself, from the clean face, goes on depositing its own metal", "625 to 650 °C": "the cycles deposit an excess of the co-reactant's metal, off the film's composition, with solid ScN favoured; a dose converts or removes nearly all of the main solid within reach, so the amounts may depend on that assumed depth; the co-reactant by itself, from the clean face, goes on depositing its own metal"}, "rev-vdW-DF2, if a metal atom can join or leave the film with one halogen, as at a kink": {"50 to 250 °C": "the cycles deposit an excess of the co-reactant's metal; the co-reactant by itself, from the clean face, goes on depositing its own metal", "275 to 300 °C": "the cycles deposit an excess of the co-reactant's metal, off the film's composition", "325 °C": "the cycles deposit an excess of the co-reactant's metal, off the film's composition; the co-reactant by itself, from the clean face, goes on depositing its own metal", "350 °C": "the cycles deposit an excess of the co-reactant's metal, off the film's composition, with solid AlN favoured; the co-reactant by itself, from the clean face, goes on depositing its own metal", "375 to 525 °C": "the cycles deposit an excess of the co-reactant's metal, off the film's composition, with solid AlN favoured; a dose converts or removes nearly all of the main solid within reach, so the amounts may depend on that assumed depth; the co-reactant by itself, from the clean face, goes on depositing its own metal", "550 to 650 °C": "the cycles deposit an excess of the co-reactant's metal, off the film's composition, with solid ScN favoured; a dose converts or removes nearly all of the main solid within reach, so the amounts may depend on that assumed depth; the co-reactant by itself, from the clean face, goes on depositing its own metal"}}, "one_simulated_cycle": {"about": "Cycle 100 of rev-vdW-DF2's simulation at 325 °C, on each nm². Only the largest amounts are given.", "doses": [{"dose": "ScI3", "gases_given_off_less_taken_up": {"[ScI3]2(g)": -0.13, "ScI3(g)": 0.11, "AlI(g)": 0.1}, "left_after_its_purge": {"Al*": 14, "ScI3*": 2.2, "AlI*": 0.17, "AlI3*": 0.052}, "change_in_solids": {"Al(s)": -0.73, "Al3Sc(s)": 0.14}}, {"dose": "AlH3(N(CH3)3)", "gases_given_off_less_taken_up": {"H2(g)": 17000000, "AlH3(N(CH3)3)(g)": -11000000, "N(CH3)3(g)": 11000000, "AlH3(g)": 0.45, "AlH2I(g)": 0.18, "AlI(g)": 0.14, "AlHI2(g)": 0.011}, "left_after_its_purge": {"Al*": 14, "ScI3*": 2.2, "AlI*": 0.053}, "change_in_solids": {"Al(s)": 11000000}}]}, "simulated_window_up_to_400_°C": {"rev-vdW-DF2": "none", "r²SCAN+rVV10": "none", "optB88-vdW": "none", "RPBE": "none", "agreement": "No functional has one.", "rev-vdW-DF2, if every adsorbate crowds every other": "none", "rev-vdW-DF2, if a metal atom can join or leave the film with one halogen, as at a kink": "none"}}